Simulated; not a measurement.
{"formula": "Ru2ZrSi", "space_group": "Fm-3m", "property": "dielectric response", "method": {"name": "r²SCAN perturbation theory, at 0 K", "program": "dft", "known_error": "In our tests against measurements, in r²SCAN, electronic permittivities over 5, in transition metals' compounds, were typically 16% too high (12 crystals), and static ones over 40 were from 6 to 130% too high, the largest worst (8, mostly measured at room temperature)."}, "notes": ["In our tests on crystals that have gaps under 1.5 eV and no Pb or Bi, the electronic permittivity was up to 40% off.", "The indices and the reflectance, at normal incidence, hold well below the gap and above the vibrations, and the polarisability is by Clausius and Mossotti's relation.", "The listed frequencies are harmonic, at Γ and transverse, with each degenerate set given once. Stability away from Γ wasn't calculated.", "The remaining notes are on the crystal's structure and ground state.", "In an intermetallic compound, boride, carbide or silicide of a transition metal, the gap in r²SCAN can be too wide as well as too narrow."], "caution": "Some of these results are doubtful; see the notes after them.", "values": {"static_permittivity": 57.1, "electronic_permittivity": 27.5, "ionic_permittivity": 29.6, "refractive_index": 5.24, "principal_refractive_indices": [5.24, 5.24, 5.24], "birefringence": 0.0, "reflectance_below_the_gap": 0.462, "electronic_polarisability_Å3_per_formula_unit": 12.6, "static_permittivity_tensor": [[57.1, 0, 0], [0, 57.1, 0], [0, 0, 57.1]], "electronic_permittivity_tensor": [[27.5, 0, 0], [0, 27.5, 0], [0, 0, 27.5]], "born_charges_e": [{"site": "Ru", "mean": -5.28}, {"site": "Zr", "mean": 6.09}, {"site": "Si", "mean": 4.47}], "infrared_active_frequencies_cm-1": [217, 261], "permittivity_that_each_adds": [29.6, 0.03], "other_optical_frequencies_cm-1": [238], "highest_polar_longitudinal_frequency_cm-1": 313}, "structure": {"cell": {"a": 6.176}, "sites": [["Ru", "8c", 0.25, 0.25, 0.25], ["Zr", "4a", 0, 0, 0], ["Si", "4b", 0.5, 0.5, 0.5]], "relaxed_in": "r²SCAN", "starting_structure": "a calculated one from the Materials Project"}, "ground_state": {"method": "r²SCAN", "program": "dft", "energy_above_hull_meV_per_atom": 0, "magnetic_order": "none"}, "notes_on_the_results": {"notes": ["The k-mesh may be coarse for the vibrations. It wasn't refined further, since a small error in their forces would change the static permittivity by under 4%.", "The least direct gap is only 0.50 eV in r²SCAN, whose gaps are usually too narrow, so the electronic permittivity and the figures that grow with it may be too large. In our tests r²SCAN's ε∞ was 7% above measurement in GaAs, but 29% in Cu₂O, whose band edge has d states.", "Of the 29.6 that the ions add to the mean permittivity, 29.6 comes from the vibration at 217 cm⁻¹ (kinetic energy 39% Si, 34% Ru and 27% Zr). The polar vibrations' mean frequency, weighted by what each adds and taken over inverse squares, is 217 cm⁻¹.", "The lowest optical vibration's kinetic energy is 39% Si, 34% Ru and 27% Zr, and the highest one's 52% Si and 45% Zr.", "The structure's symmetry forbids piezoelectricity."]}, "run_times": {"this_property": ["r²SCAN DFPT Γ-point phonons, permittivity and Born charges with their ground state (4 atoms, 9×9×9 k-mesh, 14×14×14 k-mesh for the density and further k-points of its own for the field's response): 43 s on 4 vCPUs (AMD EPYC)."]}}